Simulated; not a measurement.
{"formula": "TiO(SO4)", "space_group": "Pnma", "property": "surface energy and band edges", "of": {"face": "(1 0 1)", "termination": "O, with 2 O at 0.41 Å and S at 1.21 Å beneath it as cut"}, "method": {"name": "r²SCAN on a slab, with HSE06 for the band edges that are marked so", "program": "dft", "known_error": "In our tests on ten faces, ionisation energies were on average 0.4 eV off in HSE06 and 0.8 in r²SCAN, and up to 1.1 and 1.7 too low (MgO), and seven faces' affinities 0.3 and 0.4 eV off on average, and up to 0.9 and 1.2; the surface energy is untested."}, "notes": ["The band edges are the crystal's own, and leave out the face's states in the gap.", "The cut isn't flat, but goes round some atoms.", "The cut breaks 8.8 Ti–O (1.99 to 2.11 Å) bonds per nm², for the two new faces together.", "The slab is bare and stoichiometric. A learned potential (PET-OMat) chose its cut and starting positions, from which r²SCAN relaxed it, with its middle held. A reconstruction may have been missed.", "The remaining notes are on the crystal's structure and ground state.", "A real form can lie above another if it is made at high pressure or temperature. DFT can also misrank two forms, as r²SCAN puts rutile above anatase, and hcp Co above bcc.", "The gap in r²SCAN is typically 20 to 30% too narrow, by our tests."], "caution": "The crystal's structure or ground state is in some doubt; see the notes after the results.", "values": {"surface_energy_J_per_m2": 0.76, "ionisation_energy_eV": 8.99, "electron_affinity_eV": 6.39, "ionisation_energy_hse06_eV": 9.86, "electron_affinity_hse06_eV": 6.16, "gap_at_face_eV": 1.66, "filled_surface_states_above_valence_top_eV": 0.8, "empty_surface_states_below_conduction_bottom_eV": 0.13, "tensile_surface_stress_averaged_over_directions_N_per_m": 1.8, "outer_atoms_move_out_from_slab_middle_A": {"O": 0.04}}, "structure": {"cell": {"a": 11.115, "b": 5.254, "c": 6.585}, "sites": [["Ti", "4c", 0.0563, 0.25, 0.1564], ["S", "4c", 0.3449, 0.25, 0.9768], ["O", "4a", 0, 0, 0], ["O", "4c", 0.2146, 0.25, 0.0205], ["O", "4c", 0.4081, 0.25, 0.1741], ["O", "8d", 0.1257, 0.5189, 0.3641]], "relaxed_in": "r²SCAN", "starting_structure": "a measured one from the Crystallography Open Database", "slab": {"atoms": 84, "thickness_A": 17.0, "surface_cell": {"a": 5.25, "b": 12.92, "gamma": 90.0}}}, "ground_state": {"method": "r²SCAN", "program": "dft", "energy_above_hull_meV_per_atom": 6, "magnetic_order": "none"}, "notes_on_the_results": {"notes": ["The remaining notes are on the crystal's structure and ground state.", "Its volume ends 6% larger than in the measured structure from which it began, which is beyond the usual error.", "The crystal lies 6 meV per atom above another structure of this formula, one from the Materials Project in space group C2/c."]}, "run_times": {"this_property": ["The learned potential PET-OMat, first guess at the structure, which DFT may not use (28 atoms): 9 s on 4 vCPUs (Intel Xeon).", "The learned potential PET-OMat, screening and relaxations of candidate slabs, 4 runs: from 7.6 min (at most 200 atoms, 1 face) to 23 min (at most 128 atoms, 12 faces) on 16 vCPUs, summing to 59 min.", "r²SCAN relaxation in a fixed cell, 6 runs (cell with vacuum): from 19 s (28 atoms, 12 k-points, 7 steps) to 2.4 min (84 atoms, 8 k-points, 12 steps) on 16 vCPUs (AMD EPYC), summing to 6.5 min.", "r²SCAN single point, 6 runs: from 28 s (28 atoms, 32 k-points) to 56 s (28 atoms, 16 k-points, cell with vacuum) on 4 vCPUs (AMD EPYC), summing to 3.6 min.", "r²SCAN single point, 6 runs (cell with vacuum): from 18 s (56 atoms, 6 k-points) to 43 s (84 atoms, 8 k-points) on 16 vCPUs (AMD EPYC), summing to 3.0 min.", "r²SCAN single point with band energies, 3 runs (cell with vacuum): from 60 s (56 atoms, 16 k-points, bands at 22 k-points) to 99 s (84 atoms, 8 k-points, bands at 22 k-points) on 16 vCPUs (AMD EPYC), summing to 3.7 min.", "r²SCAN single point with band energies, 2 runs (28 atoms, bands at 1 k-point): 15 s (16 k-points) and 16 s (30 k-points) on 4 vCPUs (AMD EPYC).", "HSE06 single point with band energies (28 atoms, 30 k-points, bands at 2 k-points): 32 s on 16 vCPUs (AMD EPYC).", "HSE06 single point, 3 runs (cell with vacuum): from 3.4 min (28 atoms, 6 k-points) to 12 min (56 atoms, 6 k-points) on 16 vCPUs (AMD EPYC), summing to 23 min.", "Together these used 26 vCPU-hours.", "These runs were for 3 cuts of its faces together."]}}